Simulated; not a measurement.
{"title": "The residual resistivity of CaSi (CrB type) with Ca on sites of Si, 6.2 for each 100 of all its sites, which is 12% of its Si sites", "composition, at.%": {"Ca": 56.2, "Si": 43.8}, "the perfect crystal": "CaSi (CrB type), Cmcm (63)", "series": ["The residual resistivity of CaSi (CrB type) with Ca on sites of Si", "The residual resistivity of CaSi (CrB type) with defects, about 6 for each 100 of all the crystal's sites", "The residual resistivity of silicides with the other element on sites of Si, about 6 for each 100 of all the crystal's sites"], "method": "The Kubo–Greenwood formula, summed by our own script on the levels and velocities of plane-wave PAW DFT in VASP 6.6.1, in r²SCAN, PBEsol and LDA, all on structures that PBEsol relaxed at 400 eV on 2×2×2 k-points. Each method has one self-consistent run on each cell, on 8 other inequivalent k-points, at 400 eV, with a Gaussian smearing of 0.1 eV and the PBE PAW datasets Si and Ca_sv. The runs have no spin, and no moments were tried. A periodic cell conducts perfectly by itself, so each one's conductivity, as a mean over directions, was summed with an added scattering rate η of 0.1 to 0.5 eV (a Lorentzian's half width), and fitted to 1/(ρ + aη) + cη. The result is the cells' mean ρ, and the extrapolation is our own. The atoms are at rest, so it leaves out phonons, as well as grain boundaries, surfaces, spin–orbit coupling and localisation beyond the cell.", "structures found by": "Three supercells of different shapes each had 96 Ca and 96 Si sites. In each, 12 random Si atoms were replaced by Ca. Each cell was shaken and relaxed on the learned potential PET-MAD, and PBEsol then relaxed its atoms and its cell. The disorder is frozen in, and wasn't annealed. We didn't calculate whether the crystal would hold so much, or would hold it in this form, so a real film may instead have other defects, clusters or a second phase.", "our tests": "We compared about 680 of our results with about 3 defects for each 100 sites, in PBEsol, with the dilute limit by another method and program, which they needn't match exactly. In hosts with ample carriers, about 530 defects with no spin gave a median of 0.99 times that limit, with four fifths between 0.78 and 1.22 times, and all between 0.3 and 2.5. Another 70 weak scatterers, whose limit is under 5 µΩ·cm, gave 0.8 to 2.3 times, and 34 that were run with spin 0.2 to 1.9. In semimetals and other hosts with few carriers, 46 gave 0.1 to 3.3 times. That leaves out the cases that we call unresolved and ten whose guests lay in another place, and no larger amount was compared. The functionals share these errors, so their spread is no bound on them.", "lab check": "This method narrowly passed its lab check on crystals. r²SCAN (or PBEsol, for three with moments) was off by a factor of 1.32 on average, where our limit for passing is 1.35, against the measured residual resistivities of 21 crystals with 2 to 26% of vacancies or solutes. It gave 0.6 to 1.3 times the measured value, but 3.5 times for one nitride whose perfect crystal is unstable. It put in the right order all ten pairs that differ only in amount, and whose measured values differ by over 20%. None had interstitials or exchanged atoms, and none was of NiAl, TiN, Ru, Mo, Rh or Ir.", "doubts": ["Some of these results are doubtful; see the notes after them."], "results": {"r²SCAN": {"the residual resistivity, in µΩ·cm": 298, "the same from each cell alone, µΩ·cm": [292, 272, 331], "the same from η of 0.2 to 0.6 eV, µΩ·cm": 309, "the same for the perfect crystal, which should give zero, µΩ·cm": 3.5, "states at the Fermi level, per eV and atom": 0.48, "the perfect crystal's states there": 0.36}, "PBEsol": {"the residual resistivity, in µΩ·cm": 241, "the same from each cell alone, µΩ·cm": [239, 233, 251], "the same from η of 0.2 to 0.6 eV, µΩ·cm": 251, "the same for the perfect crystal, which should give zero, µΩ·cm": 3.3, "states at the Fermi level, per eV and atom": 0.57, "the perfect crystal's states there": 0.46}, "LDA": {"the residual resistivity, in µΩ·cm": 243, "the same from each cell alone, µΩ·cm": [242, 235, 253], "the same from η of 0.2 to 0.6 eV, µΩ·cm": 253, "the same for the perfect crystal, which should give zero, µΩ·cm": 3.4, "states at the Fermi level, per eV and atom": 0.58, "the perfect crystal's states there": 0.47}}, "the methods' range, as % of their mean": 22, "the resistivity over the number of defects for each 100 of all the sites, µΩ·cm": {"r²SCAN": 48, "PBEsol": 39, "LDA": 39}, "each element's rough share of the states at the Fermi level within the atoms' spheres, in r²SCAN, %": {"Ca": 75, "Si": 25}, "the relaxed cells, in PBEsol": {"density, g/cm³": 2.34, "the perfect crystal's density, g/cm³": 2.45, "swelling over the perfect crystal with as many sites, % by volume (unsure by 0.5 points or more)": 7.2, "the largest principal strain of any cell against the perfect crystal, at equal volumes, % (unsure by up to 2 points)": 2.9, "rms move of the atoms from their sites, Å": 0.33, "shortest and typical distance from an atom of the first element to the nearest of the second, Å": {"Si–Si": [2.37, 2.45], "Si–Ca": [2.76, 2.97], "Ca–Ca": [2.86, 3.38]}}, "the first cell": {"vectors, Å": [[-4.427, -10.957, -12.054], [-4.391, -11.041, 12.117], [-15.591, 5.571, -0.044]], "atoms, Å": [["Si", -17.76, -15.68, 3.03], ["Si", -17.81, -17.11, 1.04], ["Si", -15.51, -10.14, -1.02], ["Si", -15.5, -11.55, -2.98], ["Si", -15.49, -9.89, 3.06], ["Si", -15.55, -10.17, 6.94], ["Si", -15.43, -11.59, 4.73], ["Si", -13.42, -6.17, -7.22], ["Si", -13.17, -4.84, -0.88], ["Si", -13.24, -6.26, -2.87], ["Si", -13.26, -4.78, 2.98], ["Si", -13.28, -6.27, 1.05], ["Si", -13.27, -6.24, 4.95], ["Si", -17.72, -15.68, -0.98], ["Si", -13.35, -6.24, 9.17], ["Si", -11.57, -0.63, -3.23], ["Si", -11.64, 1.06, 2.44], ["Si", -10.61, -0.96, 1.41], ["Si", -15.45, -10.07, -5.01], ["Si", -13.23, -15.84, 3.0], ["Si", -13.28, -17.3, 1.04], ["Si", -11.07, -10.09, -4.89], ["Si", -11.31, -11.51, -6.81], ["Si", -11.02, -10.2, -0.96], ["Si", -11.12, -11.59, -3.0], ["Si", -11.02, -10.24, 3.01], ["Si", -10.94, -11.73, 1.0], ["Si", -11.14, -10.21, 6.99], ["Si", -11.12, -11.64, 5.04], ["Si", -6.83, 0.87, -1.25], ["Si", -11.1, -11.71, 8.95], ["Si", -9.02, -4.69, -5.17], ["Si", -8.87, -6.21, -7.12], ["Si", -8.79, -6.12, -3.16], ["Si", -8.67, -5.07, 3.15], ["Si", -8.65, -6.45, 1.16], ["Si", -8.98, -4.85, 7.18], ["Si", -8.8, -6.4, 5.24], ["Si", -13.23, -15.84, -0.93], ["Si", -13.26, -17.3, -2.92], ["Si", -11.3, -10.1, -8.84], ["Si", -8.87, -15.81, -0.93], ["Si", -8.82, -17.27, -2.86], ["Si", -8.86, -15.8, 3.04], ["Si", -8.87, -17.27, 1.06], ["Si", -4.41, -4.81, -5.23], ["Si", -4.43, -6.27, -7.16], ["Si", -6.67, -10.26, -5.04], ["Si", -6.79, -11.7, -7.0], ["Si", -6.6, -10.27, -1.17], ["Si", -6.68, -11.76, -3.09], ["Si", -6.61, -10.32, 3.13], ["Si", -6.64, -10.34, 7.07], ["Si", -6.66, -11.77, 5.07], ["Si", -6.68, -10.08, 11.29], ["Si", -4.54, -4.78, -1.29], ["Si", -4.33, -6.29, -3.21], ["Si", -8.84, -15.78, -4.78], ["Si", -4.34, -6.24, 5.25], ["Si", -6.76, -10.22, -9.0], ["Si", -2.43, -0.7, 0.95], ["Si", -19.97, -10.2, -1.02], ["Si", -19.98, -11.67, -2.98], ["Si", -19.99, -10.19, 2.91], ["Si", -19.81, -11.68, 0.96], ["Si", -19.98, -10.13, 6.78], ["Si", -20.02, -11.63, 4.88], ["Si", -17.69, -4.7, -5.08], ["Si", -17.89, -6.15, -7.13], ["Si", -17.79, -4.79, -0.97], ["Si", -17.8, -6.21, -3.08], ["Si", -17.78, -4.72, 3.01], ["Si", -17.87, -6.25, 1.03], ["Si", -17.65, -4.63, 7.02], ["Si", -17.75, -6.15, 5.06], ["Si", -22.24, -15.57, -0.95], ["Si", -17.85, -6.09, 9.02], ["Si", -15.26, 0.7, -0.92], ["Si", -16.09, 0.91, 3.17], ["Si", -15.91, -0.66, 1.08], ["Si", -19.93, -10.12, -4.86], ["Si", -15.49, -0.56, 5.11], ["Si", -17.87, -4.58, -9.07], ["Si", -17.87, -5.98, -11.05], ["Ca", -17.91, -12.59, 3.16], ["Ca", -9.05, 1.85, 1.26], ["Ca", -15.51, -7.04, -0.94], ["Ca", -15.33, -14.86, -2.69], ["Ca", -15.51, -6.93, 3.03], ["Ca", -15.47, -15.26, 1.03], ["Ca", -15.62, -11.91, 1.15], ["Ca", -15.53, -6.95, 7.03], ["Ca", -10.98, -3.8, -7.39], ["Ca", -13.19, -1.14, -5.65], ["Ca", -13.22, -9.08, -6.83], ["Ca", -13.3, -4.36, -5.04], ["Ca", -13.19, -1.89, -0.62], ["Ca", -13.33, -9.35, -2.93], ["Ca", -13.56, -1.39, 2.92], ["Ca", -13.23, -9.38, 1.0], ["Ca", -17.66, -12.03, -5.01], ["Ca", -13.3, -9.39, 4.97], ["Ca", -13.15, -4.36, 7.09], ["Ca", -17.79, -12.52, -1.24], ["Ca", -13.38, -9.33, 8.92], ["Ca", -15.6, -6.74, 11.08], ["Ca", -11.03, -3.9, -2.92], ["Ca", -11.82, 0.9, -0.6], ["Ca", -15.66, -6.89, -9.13], ["Ca", -10.97, -4.0, 1.28], ["Ca", -15.58, -6.99, -5.06], ["Ca", -10.89, -4.21, 4.86], ["Ca", -15.15, -11.56, -7.55], ["Ca", -13.05, -12.58, 3.09], ["Ca", -9.02, -9.37, -11.09], ["Ca", -11.03, -6.96, -4.99], ["Ca", -6.63, -4.18, 5.33], ["Ca", -10.95, -7.01, -0.97], ["Ca", -11.11, -15.05, -2.94], ["Ca", -11.02, -7.12, 3.04], ["Ca", -11.04, -14.96, 1.03], ["Ca", -11.1, -7.09, 7.1], ["Ca", -11.09, -15.07, 5.01], ["Ca", -15.6, -18.04, -1.0], ["Ca", -6.51, -3.86, -3.42], ["Ca", -13.45, -12.48, 6.98], ["Ca", -8.95, -9.35, -6.96], ["Ca", -9.29, -1.15, -1.47], ["Ca", -8.81, -9.43, -3.02], ["Ca", -8.4, -4.38, -0.86], ["Ca", -8.29, -2.19, 3.3], ["Ca", -8.76, -9.45, 1.04], ["Ca", -13.34, -12.54, -4.84], ["Ca", -8.8, -9.51, 5.09], ["Ca", -13.16, -12.46, -1.07], ["Ca", -8.93, -9.43, 9.07], ["Ca", -11.16, -6.96, -9.01], ["Ca", -6.31, -4.35, 1.34], ["Ca", -7.47, -0.81, 0.91], ["Ca", -9.02, -12.59, -1.25], ["Ca", -4.44, -9.47, 9.12], ["Ca", -9.01, -12.59, 3.25], ["Ca", -8.92, -20.45, 1.11], ["Ca", -8.97, -12.54, 6.85], ["Ca", -4.47, -9.46, -7.03], ["Ca", -6.66, -7.03, -5.12], ["Ca", -6.5, -14.82, -6.38], ["Ca", -6.58, -7.18, -1.27], ["Ca", -6.64, -14.97, -2.83], ["Ca", -6.57, -7.23, 3.34], ["Ca", -6.6, -15.37, 1.02], ["Ca", -6.77, -12.15, 0.97], ["Ca", -6.58, -7.13, 7.17], ["Ca", -6.62, -14.97, 4.95], ["Ca", -11.07, -18.04, -0.91], ["Ca", -2.07, -4.36, -3.15], ["Ca", -6.86, -12.09, 9.34], ["Ca", -4.91, -1.72, -0.8], ["Ca", -4.38, -9.49, -3.06], ["Ca", -9.11, -12.07, -8.93], ["Ca", -4.49, -9.77, 1.03], ["Ca", -3.66, -4.18, 3.32], ["Ca", -3.85, -6.5, 0.92], ["Ca", -8.97, -12.47, -5.02], ["Ca", -4.43, -9.52, 5.12], ["Ca", -11.08, -18.09, 3.03], ["Ca", -2.08, -3.72, 0.42], ["Ca", -19.92, -7.03, -1.25], ["Ca", -20.08, -14.82, -2.85], ["Ca", -19.91, -7.01, 3.21], ["Ca", -19.95, -14.85, 1.03], ["Ca", -19.97, -6.95, 6.9], ["Ca", -15.7, -3.86, -7.21], ["Ca", -17.78, -1.53, -5.29], ["Ca", -17.84, -9.25, -7.07], ["Ca", -17.56, -1.73, -1.37], ["Ca", -17.65, -9.34, -2.96], ["Ca", -17.62, -1.68, 3.44], ["Ca", -17.8, -9.31, 0.98], ["Ca", -17.73, -1.49, 7.11], ["Ca", -17.73, -9.32, 4.89], ["Ca", -22.2, -12.48, -0.99], ["Ca", -17.86, -9.13, 8.74], ["Ca", -15.42, 4.1, -0.96], ["Ca", -15.58, -4.28, -2.8], ["Ca", -14.85, -0.99, -3.23], ["Ca", -20.26, -6.8, -8.99], ["Ca", -15.59, -3.98, 1.01], ["Ca", -19.99, -6.87, -5.04], ["Ca", -15.55, -3.95, 4.89], ["Ca", -22.19, -12.5, 2.97], ["Ca", -14.09, 2.02, 1.37]]}, "notes_on_the_results": {"doubts": ["The perfect crystal has few or slow carriers, which so few k-points sample poorly, so with few or weak defects the value may be off severalfold.", "In the relaxation up to 15 of a cell's atoms on sites moved by over 0.6 Å, so many of its defects may have changed their form, and the name says only how they began."]}, "run_times": ["relaxations with the learned potential PET-MAD, and not DFT, 4 runs (192 atoms): 21 to 1,495 s each on 4 vCPUs (AMD EPYC, Intel Xeon).", "PBEsol relaxation, in VASP, 8 runs (192 atoms): 641 to 9,453 s each on 32 vCPUs (AMD EPYC, Intel Xeon).", "r²SCAN single point with optical matrix elements, in VASP, 6 runs (192 atoms): 2,635 to 4,588 s each on 32 vCPUs (AMD EPYC, Intel Xeon).", "PBEsol single point with optical matrix elements, in VASP, 6 runs (192 atoms): 2,130 to 2,834 s each on 32 vCPUs (AMD EPYC).", "LDA single point with optical matrix elements, in VASP, 6 runs (192 atoms): 1,703 to 2,552 s each on 32 vCPUs (AMD EPYC, Intel Xeon)."]}